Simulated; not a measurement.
{"formula": "In4SeS5", "space_group": "Pmmn", "property": "orbital make-up of the electronic states", "method": {"name": "r²SCAN+rVV10, with Löwdin's projections of the states", "program": "our DFT code", "known_error": "In our tests on 61 crystals, our DFT code and VASP agreed within 0.05 eV on a centre and 1 point on a share nine times in ten, but another choice of orbitals often changes a share by 10 to 60% of itself, and typically moves a centre by 0.1 eV, or by 0.3 for an early metal's d and 0.7 for a metal's p."}, "notes": ["Our DFT code projects the states on free atoms' orbitals, made orthogonal by Löwdin's method, and our own script averages over energy, so counts and shares are approximate.", "A shell's centre is the mean energy of the middle 80% of its filled states, over all its element's atoms, and its marks are the means around their 10% and 90% points. Its count includes its share of the bonds, so a formally empty shell has one too.", "Energies are from the valence-band top, and states are counted down to −17 eV. A shell may have gaps between its marks, so its centre is a mean and needn't be a level. Weight in a distant band can pull a mark far out, and the centre too.", "The shares of the highest filled and the lowest empty state are means over any states that are degenerate with them. Those within 0.3 eV can differ, since a flatter band nearby can outweigh that state.", "The rest of the states lies in shells that aren't named, such as most elements' outer s, or in no orbital, as between the atoms.", "These states are calculated without spin–orbit coupling, which would split In 5p and Se 4p."], "caution": "Some of these results are doubtful; see the notes after them.", "values": {"filled_shells": {"In 5s": {"electrons_per_atom": 0.9, "centre_eV": -6.29, "lower_mark_eV": -12.8, "upper_mark_eV": -3.6}, "In 5p": {"electrons_per_atom": 1.5, "centre_eV": null, "lower_mark_eV": null, "upper_mark_eV": -1.8}, "Se 4p": {"electrons_per_atom": 4.5, "centre_eV": -2.37, "lower_mark_eV": -5.0, "upper_mark_eV": -0.8}, "S 3p": {"electrons_per_atom": 4.7, "centre_eV": -2.4, "lower_mark_eV": -5.4, "upper_mark_eV": -0.5}}, "shares_within_0.3_eV_of_the_valence_band_top_percent": {"S 3p": 85, "Se 4p": 10, "In 5p": 1, "In 5s": 1, "the rest": 2}, "shares_within_0.3_eV_of_the_conduction_band_bottom_percent": {"In 5s": 51, "S 3p": 20, "Se 4p": 5, "In 5p": 2, "the rest": 22}, "shares_of_the_highest_filled_state_percent": {"S 3p": 71, "Se 4p": 27, "In 5p": 1, "the rest": 1}, "shares_of_the_lowest_empty_state_percent": {"In 5s": 57, "S 3p": 14, "Se 4p": 5, "In 5p": 1, "the rest": 24}}, "structure": {"origin_choice": 2, "cell": {"a": 7.76, "b": 10.235, "c": 6.12}, "sites": [["In", "4e", 0.25, 0.5095, 0.0135], ["In", "4f", 0.0015, 0.25, 0.5058], ["Se", "2a", 0.25, 0.25, 0.7854], ["S", "2b", 0.25, 0.75, 0.2382], ["S", "8g", 0.004, 0.5639, 0.7522]], "relaxed_in": "r²SCAN+rVV10", "starting_structure": "a calculated one from the Alexandria database"}, "ground_state": {"method": "r²SCAN+rVV10", "program": "our DFT code", "energy_above_hull_meV_per_atom": 69, "magnetic_order": "none"}, "notes_on_the_results": {"notes": ["Part of In 5p lies far down, among the s bands, which pull its lower mark down to −12.8 eV, and can pull its centre too, which comes out at −5.76 eV, so neither is given as a value.", "At the conduction-band bottom the band is so light that few k-points lie near it, so the shares within 0.3 eV of it may be off by 10 points.", "The remaining notes are on the crystal's structure and ground state.", "At its size, the gap in r²SCAN+rVV10 is typically 20 to 40% too narrow, by our tests, and can be under half the real one."]}, "run_times": {"this_property": ["Our DFT code, r²SCAN+rVV10 single point with density of states (20 atoms, 60 k-points, 378-point k-mesh for the density of states): 37 s on 16 vCPUs (AMD EPYC)."]}}